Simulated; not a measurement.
{"formula": "LaZn2Al2", "space_group": "P4/nmm", "property": "optical response and colour of a metal", "method": {"name": "r²SCAN", "program": "dft", "known_error": "In our tests on 21 metals, its reflectance near 633 nm missed the measured one by 4 percentage points in the median, but by 19 to 28 in copper, TiN and AuAl₂, and in an earlier test by 38 in VN."}, "notes": ["The spectrum is that of independent particles, without local fields or spin–orbit coupling. The free electrons' damping isn't calculated, but taken as 0.1 eV. The transitions between bands are smeared by 0.1 eV, and their lifetimes, which would smooth peaks and dips, are left out.", "A reflectance is a flat surface's at normal incidence, and the colour is that of its mirror reflection in daylight. They and ε are means over polarisations. The film is free-standing and has that mean ε, and the sunlight is AM1.5G. The sphere is far smaller than the wavelength, and a value for a range is a mean over photon energy.", "r²SCAN misplaces the f levels of La, so the transitions from or to them are unreliable.", "The lowest plasmon is taken as the first energy at which ε₁ rises through zero with an ε₂ under 2, or under 5 if that zero is sharp. The strongest peak of energy loss can lie far higher. Over 8 eV ε₁ often grazes zero, so the plasmon can be many eV wide, and another zero could have counted. Its energy hasn't been tested against measurement."], "structure": {"origin_choice": 2, "cell": {"a": 4.311, "c": 10.703}, "sites": [["La", "2c", 0.25, 0.25, 0.2464], ["Zn", "2a", 0.75, 0.25, 0], ["Zn", "2c", 0.25, 0.25, 0.6359], ["Al", "2b", 0.75, 0.25, 0.5], ["Al", "2c", 0.25, 0.25, 0.8707]], "relaxed_in": "r²SCAN", "starting_structure": "a calculated one from the Alexandria database"}, "values": {"unscreened_plasma_energy_of_free_electrons_eV": 4.73, "least_unscreened_plasma_energy_over_polarisations_eV": 4.13, "polarisation_of_plasmon_and_onset": "across c", "lowest_plasmon_eV": 13.22, "interband_onset_eV": null, "reflectance_percent": {"450 nm": 57, "550 nm": 58, "633 nm": 58, "650 nm": 58}, "permittivity_at_633_nm": {"ε1": 1.0, "ε2": 27}, "interband_ε2": {"0.5 eV": 29, "0.75 eV": 25, "1 eV": 28, "1.25 eV": 30, "1.5 eV": 24, "2 eV": 26, "3 eV": 17, "5 eV": 8.4}, "colour_CIELAB": {"L*": 81, "a*": 1, "b*": 0, "C*": 1}, "sunlight_absorbed_by_an_opaque_piece_percent": 41, "daylight_through_a_10_nm_film_percent": 18, "width_of_hyperbolic_range_eV": 0.0, "absorption_of_a_small_sphere_in_water_um2_per_um3": {"400 to 700 nm": 12, "700 to 1350 nm": 5.0}, "mean_interband_ε2_from_800_to_2500_nm": 27}, "ground_state": {"method": "r²SCAN", "program": "dft", "energy_above_hull_meV_per_atom": 24, "magnetic_order": "none"}, "notes_on_the_results": {"notes": ["The free electrons' plasma energy is 4.73 eV (5.0 across c and 4.1 along c). The plasmon is given for light polarised across c, where the crystal conducts best. That polarisation's ε₁ first rises through zero at 0.94 eV, but with an ε₂ of 28 that is too damped to count as a plasmon. The lowest zero that is sharp, or has little loss, is the plasmon at 13.22 eV.", "Up to 8 eV, the mean ε₂ of the transitions between bands has a local peak of 31 at 1.2 eV. For light polarised across c, the ε₂ of the transitions between bands is already over 1 at 0.3 eV, the lowest energy that is looked at, so no onset is given. A clear window, in which it stays under 1 just above the plasmon, is looked for only where the plasmon lies under 5 eV.", "At 633 nm, by axis, ε is 2.1 + 31i across c and −1.2 + 20i along c. Depending on the polarisation, it reflects 59% across c and 55% along c, a contrast of 5 points by the unrounded values.", "The absorption of a small sphere of it in water has no strong, clear peak between 0.5 and 5 eV, but rises to 59 μm² per μm³ by 5 eV. The sphere's plasmon needs ε₁ near −3.5 and a small ε₂.", "From 1.14 eV to 2.05 eV, ε₁ is negative for one polarisation and positive for another, and that is the widest of several such stretches. But to count as hyperbolic it has to be larger in size than ε₂ in both, and no such range is 0.05 eV wide. Within that stretch it comes nearest at 1.51 eV, where ε is 3.0 + 24i across c and −3.1 + 25i along c.", "The remaining notes are on the crystal's structure and ground state.", "The crystal lies 24 meV per atom above another structure of this formula, a measured one (COD 1523892) in space group I4/mmm."]}, "run_times": {"this_property": ["r²SCAN single point with independent-particle optics (10 atoms, 294 k-points, 147-point k-mesh for the optics, 124 bands, k·p interpolation between the k-points): 94 s on 4 vCPUs (Intel Xeon)."]}}